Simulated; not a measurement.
{"formula": "ScTe", "space_group": "P-6m2", "property": "relaxed structure and formation energy", "method": {"name": "r²SCAN+rVV10", "program": "dft"}, "notes": ["A learned potential took the relaxation's first steps, and DFT finished it. No distortion of lower symmetry was looked for, except any that an order of spins or orbitals brings, so the crystal may be unstable against one.", "The values with spin–orbit coupling rest on a further run, with no atom moved and the spins started along c. All the others leave it out.", "The hull is built from a list of measured and predicted phases of these elements, in the same method. Most of those were relaxed by a learned potential and then loosely by DFT, which in a few left the potential's cell as it was.", "In our tests the cohesive energies of 22 transition metals missed by 0.4 eV per atom on average, and a compound carries its elements' errors in proportion.", "The states at the Fermi level are averaged over about 0.1 eV.", "The formation energy is relative to hcp Sc (ferromagnetic in r²SCAN+rVV10, unlike the real metal; the moments lower that metal by about 40 meV per Sc atom) and trigonal Te.", "r²SCAN+rVV10 can give a metal moments that are too large, or that the real one lacks, and can choose the wrong order."], "values": {"formation_energy_eV_per_atom": -1.305, "energy_above_hull_meV_per_atom": 57, "cohesive_energy_eV_per_atom": 4.66, "band_gap_eV": 0.0, "states_at_fermi_level_per_eV_per_atom": 0.32, "unenhanced_sommerfeld_coefficient_mJ_per_K2_per_mol_of_atoms": 0.76, "density_g_per_cm3": 5.66, "volume_Å3_per_atom": 25.29, "magnetic_order": "ferromagnetic", "kind_of_order_is_decided_in_this_method": true, "net_moment_μB_per_formula_unit": 0.86, "formation_energy_with_spin_orbit_eV_per_atom": -1.297, "band_gap_with_spin_orbit_eV": 0.0, "states_at_fermi_level_with_spin_orbit_per_eV_per_atom": 0.32, "dimensions_of_bonding": 3, "is_polar": false, "nearest_neighbours_Å": {"Sc–Te": 2.96}, "neighbours": {"Sc": "6 Te at 2.96 Å [ScTe₆ trigonal prism]", "Te": "6 Sc at 2.96 Å"}, "shortest_distances_of_other_pairs_Å": {"Sc–Sc": 3.82}, "lowest_mixture_of_other_formulas": [{"formula": "Sc7Te8", "space_group": "P-1", "share_of_atoms": 0.75, "formation_energy_eV_per_atom": -1.423, "structure_is_from": "our own calculations"}, {"formula": "Sc3Te2", "space_group": "Pnma", "share_of_atoms": 0.25, "formation_energy_eV_per_atom": -1.116, "structure_is_from": "Alexandria"}], "energy_above_that_mixture_meV_per_atom": 41}, "measured": ["Measured on ScTe (hexagonal, P63/mmc): density 5.65 g/cm³ (298 K).", "Measured on ScTe (P63/mmc): volume 24.71 Å³/atom (293 K, diffraction)."], "structure": {"cell": {"a": 3.912, "c": 3.817}, "sites": [["Sc", "1a", 0, 0, 0], ["Te", "1d", "1/3", "2/3", 0.5]], "relaxed_in": "r²SCAN+rVV10", "before_relaxation": {"source": "a calculated one from the Alexandria database", "space_group": "P-6m2", "cell": {"a": 3.933, "c": 3.829}, "sites": [["Sc", "1a", 0, 0, 0], ["Te", "1d", "1/3", "2/3", 0.5]]}}, "notes_on_the_results": {"notes": ["Through its 6 Te, Sc shares faces with 2 Sc, edges with 6 Sc, and corners with 12 Sc (Sc–Te–Sc 135°).", "The crystal lies 57 meV per atom above another structure of this formula, one from the Materials Project in space group P6_3/mmc. That structure has a formation energy of −1.363 eV per atom and 25.3 Å³ per atom, and is listed with 4 atoms in its primitive cell. On its own mesh of k-points, that structure's gap is zero in r²SCAN+rVV10.", "The relaxed crystal is itself among the listed phases, one built by analogy with a form of LuTe."], "on_the_method": {"known_error": "On compounds with a large volume per atom in our tests, it missed measured formation enthalpies by 0.06 eV per atom and volumes by 1.7% on average. Its competing phases and elements may have used any of our builds. Put on one zero, their energies agreed within 0.13 meV per atom in nine of ten, but about one magnetic run in fifty ended in another state."}}, "run_times": {"relaxation_and_ground_state": ["The learned potential PET-MAD, first guess at the structure, which DFT may not use (2 atoms): 12 s on 4 vCPUs (AMD EPYC).", "r²SCAN+rVV10 single point, 7 runs: from 6 s (2 atoms, 6×6×6 k-mesh, spin-polarised) to 25 s (4 atoms, 864 k-points, spin-polarised, light settings) on 4 vCPUs (AMD EPYC), summing to 99 s.", "r²SCAN+rVV10 single point, 3 runs (8 atoms, spin-polarised): from 16 s (432 k-points, light settings) to 20 s (1,445 k-points) on 16 vCPUs (AMD EPYC), summing to 53 s.", "r²SCAN+rVV10 relaxation (2 atoms, 13×13×13 k-mesh, spin-polarised, 5 steps): 22 s on 4 vCPUs (AMD EPYC).", "r²SCAN+rVV10 relaxation, 5 runs (spin-polarised): from 5 s (4 atoms, 500 k-points, 5 steps) to 18 s (4 atoms, 2,601 k-points, 4 steps) on 16 vCPUs (AMD EPYC), summing to 57 s.", "r²SCAN+rVV10 single point with band energies (2 atoms, 5,780 k-points, bands at 321 k-points, spin-polarised): 26 s on 4 vCPUs (AMD EPYC).", "r²SCAN+rVV10 single point with density of states (2 atoms, 15×15×15 k-mesh, spin-polarised): 17 s on 4 vCPUs (AMD EPYC).", "r²SCAN+rVV10+SOC single point with density of states (2 atoms, 15×15×15 k-mesh): 17 s on 16 vCPUs (AMD EPYC).", "Together these used 46 vCPU-minutes."]}}